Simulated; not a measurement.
{"formula": "Ac2SnI2", "space_group": "R-3m", "property": "Bader charges", "method": {"name": "r²SCAN+rVV10, with Bader's analysis of the density", "program": "our DFT code", "known_error": "In our tests on over 100 crystals, our DFT code's and VASP's mean charges of an element differed by 0.01 e in the median, and by about 0.3 e at most, in perchlorates, where our DFT code's match a calculation with all the electrons."}, "notes": ["A Bader charge is not an oxidation state: in a salt it's usually smaller, and in an alloy it also counts how the atoms share the space.", "Our own script averages the atoms' charges, and gives any maximum of the density on a bond between two like atoms of a non-metal or metalloid to those atoms.", "The values leave out spin–orbit coupling.", "The remaining notes are on the crystal's structure and ground state.", "With spin–orbit coupling a gap in r²SCAN+rVV10 is usually too narrow, so it needn't be nearer the real one than the gap without."], "caution": "The crystal's structure or ground state is in some doubt; see the notes after the results.", "structure": {"cell": {"a": 4.814, "c": 32.911}, "sites": [["Ac", "6c", 0, 0, 0.3891], ["Sn", "3a", 0, 0, 0], ["I", "6c", 0, 0, 0.2162]], "relaxed_in": "r²SCAN+rVV10", "starting_structure": "a calculated one from the Open Quantum Materials Database"}, "values": {"mean_charges_e": {"Ac": 1.78, "Sn": -2.06, "I": -0.75}, "mean_basin_volumes_Å3": {"Ac": 29.3, "Sn": 50.0, "I": 54.8}}, "ground_state": {"method": "r²SCAN+rVV10", "program": "our DFT code", "energy_above_hull_meV_per_atom": 0, "magnetic_order": "none"}, "notes_on_the_results": {"notes": ["The remaining notes are on the crystal's structure and ground state.", "At its size, the gap in r²SCAN+rVV10 is typically 20 to 40% too narrow, by our tests, and can be under half the real one."]}, "run_times": {"this_property": ["Our DFT code, r²SCAN+rVV10 single point with Bader charges (5 atoms, 242 k-points): 56 s on 4 vCPUs (Intel Xeon)."]}}